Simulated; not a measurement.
{"formula": "Ca3BiAs", "space_group": "Pmmn", "property": "band gap", "method": {"name": "HSE06, without phonons or spin–orbit coupling, but for the values that name the coupling", "program": "dft", "known_error": "In our tests on 56 compounds of Tl, Pb or Bi, HSE06 without spin–orbit coupling missed the measured gap by 0.5 eV on average, and was usually too wide."}, "notes": ["The change that spin–orbit coupling makes to the gap is from HSE06 made self-consistent with it.", "In our tests on 16 gaps under 4 eV, HSE06 with the coupling was 0.2 eV narrower than measured on average, and it can be 1 eV narrower in an ionic crystal."], "structure": {"origin_choice": 2, "cell": {"a": 4.583, "b": 7.231, "c": 9.14}, "sites": [["Ca", "2a", 0.25, 0.25, 0.0728], ["Ca", "4e", 0.25, 0.0098, 0.6611], ["Bi", "2b", 0.25, 0.75, 0.1514], ["As", "2a", 0.25, 0.25, 0.3951]], "relaxed_in": "r²SCAN+rVV10", "starting_structure": "a calculated one from the Alexandria database"}, "values": {"band_gap_eV": 1.17, "gap_type": "direct", "valence_top_at": "Γ", "conduction_bottom_at": "Γ", "least_direct_gap_eV": 1.17, "band_gap_with_spin_orbit_eV": 0.9, "least_direct_gap_with_spin_orbit_eV": 0.9}, "ground_state": {"method": "r²SCAN+rVV10", "program": "dft", "energy_above_hull_meV_per_atom": 0, "band_gap_eV": 0.96, "band_gap_with_spin_orbit_eV": 0.73, "magnetic_order": "none"}, "notes_on_the_results": {"notes": ["The coupling changes the ground state's gap, and its direct gaps on average, by so little that the bands are taken not to be inverted by it."]}, "run_times": {"this_property": ["HSE06 single point with band energies, 3 runs (10 atoms): from 15 s (18 k-points, bands at 5 k-points) to 36 s (72 k-points, bands at 5 k-points) on 16 vCPUs (AMD EPYC), summing to 73 s.", "HSE06+SOC single point (10 atoms, 45 k-points): 89 s on 16 vCPUs (AMD EPYC).", "Together these used 43 vCPU-minutes."]}}